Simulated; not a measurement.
{"formula": "Sc2Te", "space_group": "Pnma", "property": "surface energy and work function", "of": {"face": "(1 0 0)", "termination": "Te, with Sc at 0.14 Å beneath it as cut"}, "method": {"name": "r²SCAN on a slab", "program": "dft", "known_error": "In our r²SCAN tests, work functions were 0.2 eV too low on average and up to 0.7 (37 faces of 16 crystals), and five elements' mean surface energies within 21% of measurement; compounds' are untested."}, "notes": ["The surface stress is rough: in our test on one face of a metal, it went from 0.8 to 1.9 N/m with the mesh and the thickness.", "The cut breaks 18.9 Sc–Te (2.92 to 3.14 Å) bonds per nm², for the two new faces together.", "The slab is bare and stoichiometric. A learned potential (PET-OMat) chose its cut and starting positions, from which r²SCAN relaxed it. A reconstruction may have been missed, and no other thickness was tried.", "The values leave out spin–orbit coupling."], "values": {"surface_energy_J_per_m2": 0.8, "work_function_eV": 3.74, "tensile_surface_stress_averaged_over_directions_N_per_m": 0.1, "outer_atoms_move_out_from_slab_middle_A": {"Te": 0.05}}, "structure": {"cell": {"a": 20.206, "b": 3.945, "c": 10.707}, "sites": [["Sc", "4c", 0.0091, 0.25, 0.1058], ["Sc", "4c", 0.1072, 0.25, 0.8401], ["Sc", "4c", 0.1642, 0.25, 0.5334], ["Sc", "4c", 0.2716, 0.25, 0.2535], ["Sc", "4c", 0.3633, 0.25, 0.5685], ["Sc", "4c", 0.4683, 0.25, 0.8795], ["Te", "4c", 0.1254, 0.25, 0.2764], ["Te", "4c", 0.2351, 0.25, 0.9685], ["Te", "4c", 0.4248, 0.25, 0.1435]], "relaxed_in": "r²SCAN", "starting_structure": "a calculated one from the Materials Project", "slab": {"atoms": 36, "thickness_A": 20.2, "surface_cell": {"a": 3.94, "b": 10.71, "gamma": 90.0}}}, "ground_state": {"method": "r²SCAN", "program": "dft", "energy_above_hull_meV_per_atom": 0, "magnetic_order": "none"}, "run_times": {"this_property": ["The learned potential PET-OMat, first guess at the structure, which DFT may not use (36 atoms): 10 s on 4 vCPUs (AMD EPYC).", "The learned potential PET-OMat, screening and relaxations of candidate slabs, 4 runs: from 54 s (at most 112 atoms, 1 face) to 5.5 min (at most 112 atoms, 12 faces) on 16 vCPUs (AMD EPYC), summing to 11 min.", "r²SCAN relaxation in a fixed cell, 5 runs (cell with vacuum): from 83 s (36 atoms, 20 k-points, 5 steps) to 5.8 min (72 atoms, 20 k-points, 6 steps) on 16 vCPUs (AMD EPYC), summing to 14 min.", "r²SCAN single point, 8 runs: from 45 s (36 atoms, 42 k-points, cell with vacuum) to 4.3 min (72 atoms, 42 k-points, cell with vacuum) on 16 vCPUs (AMD EPYC), summing to 14 min.", "Together these used 11 vCPU-hours.", "These runs were for 5 cuts of its faces together."]}}